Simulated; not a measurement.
{"formula": "Cs2RbInP2", "space_group": "Ibam", "property": "point defect", "of": {"defect": "Rb vacancy"}, "method": {"name": "DD-RSH-CAM supercell at one k-point, with the atoms held where r²SCAN+rVV10 left them after a search in PBEsol, and corrected for its size", "program": "VASP 6.6.1, with our DFT code for the band gap and the permittivities, and pydefect 0.10.1 for the correction"}, "notes": ["Charges from +1 to −1 were calculated, in a supercell of 48 atoms whose images lie 10.4 Å apart. There, at one mean-value k-point, away from Γ, VASP relaxed six defect structures with PBEsol, and then, with r²SCAN+rVV10, the best at each charge that the defect held. A relaxation stops, often at its first step in the second functional, once it is predicted to gain under 4 meV more in the first or 8 meV in the second, and that gain is counted. One that runs out of steps may have up to 50 meV left. The size correction (after Kumagai and Oba) uses a static permittivity of 9.5 to 14.1 by axis.", "VASP then ran DD-RSH-CAM on four of the defect's structures and on the perfect cell, with the atoms held. Those are the states that were stable in r²SCAN or might become so, and the hybrid hasn't tested any other charge. The valence-band top is the perfect cell's highest level, moved by r²SCAN's step from its k-point to the true top, and the gap of 1.9 eV is DD-RSH-CAM's by our DFT code. DD-RSH-CAM's share of exact exchange falls from 100% at short range to 17% at long range, which is the inverse of the crystal's electronic permittivity, and is half way between at 0.4 Å.", "The remaining notes are on the crystal's structure and ground state.", "The gap in r²SCAN+rVV10 is typically 20 to 30% too narrow, by our tests."], "values": {"host_band_gap_eV": 1.92, "stable_charges": [0, -1], "transition_levels": [{"charges": "0/-1", "above_valence_band_eV": 0.66, "below_conduction_band_eV": 1.26}]}, "structure": {"cell": {"a": 7.793, "b": 15.658, "c": 6.931}, "sites": [["Cs", "8j", 0.2345, 0.3218, 0], ["Rb", "4a", 0, 0, 0.25], ["In", "4b", 0.5, 0, 0.25], ["P", "8j", 0.1808, 0.5909, 0]], "relaxed_in": "r²SCAN+rVV10", "starting_structure": "a calculated one from the Alexandria database"}, "ground_state": {"method": "r²SCAN+rVV10", "program": "our DFT code", "energy_above_hull_meV_per_atom": 0, "magnetic_order": "none"}, "notes_on_the_results": {"notes": ["As the Fermi level rises through the gap, the defect's charge goes from 0 to −1. (0/−1) lies 0.66 eV above the valence-band top and 1.26 eV below the conduction-band bottom. No positive state was found to be stable in the gap (though the crossing (+1/0) lies only 0.30 eV inside the valence band).", "Counting from the valence-band top, the study from r²SCAN+rVV10's energies, in HSE06's gap of 1.6 eV, has (0/−1) at 0.51 eV. That puts (0/−1) 1.05 eV below HSE06's conduction-band bottom.", "At a charge of −1, its 4 nearest P (at first 3.35 Å away) move about 0.05 Å outwards, its 2 nearest Rb (at first 3.47 Å away) move about 0.3 Å inwards, its 4 nearest Cs (at first 3.88 Å away) move about 0.25 Å inwards, and its 2 nearest In (at first 3.90 Å away) move about 0.05 Å outwards. At a charge of 0, with one unpaired electron and 91% of the atoms' spin on four P, its 4 nearest P (at first 3.35 Å away) move about 0.1 Å outwards, its 2 nearest Rb (at first 3.47 Å away) move about 0.35 Å inwards, its 4 nearest Cs (at first 3.88 Å away) move about 0.15 Å inwards, and its 2 nearest In (at first 3.90 Å away) move about 0.15 Å outwards."], "on_the_method": {"known_error": "This sort of defect wasn't checked systematically, but donors' levels deeper than 0.1 eV were 0.4 eV from measured ones on average, and anion vacancies' 0.2 eV."}}, "run_times": {"this_property": ["Our DFT code, r²SCAN DFPT permittivity and Born charges with their ground state (12 atoms, 48 k-points, further k-points of its own for the field's response): 56 s on 16 vCPUs (Intel Xeon).", "Our DFT code, RPA@r²SCAN dielectric matrix at one q-point with its ground state (12 atoms, 3 k-points, 1,764 empty bands, 150 eV screening cutoff): 2.2 min on 16 vCPUs (Intel Xeon).", "Our DFT code, DD-RSH-CAM single point (12 atoms, 32 k-points): 2.0 min on 16 vCPUs (Intel Xeon).", "Our DFT code, DD-RSH-CAM's screened stand-in single point with band energies (12 atoms, 32 k-points, bands at 2 k-points): 2.9 min on 16 vCPUs (Intel Xeon).", "Our DFT code, r²SCAN single point, 2 runs (12 atoms): 11 s (24 k-points) and 16 s (96 k-points) on 4 vCPUs (Intel Xeon).", "Our DFT code, r²SCAN single point with band energies, 3 runs (12 atoms): from 14 s (48 k-points, bands at 4 k-points) to 22 s (24 k-points, bands at 30 k-points) on 4 vCPUs (Intel Xeon), summing to 52 s.", "Our DFT code, HSE06 single point with band energies (12 atoms, 32 k-points, bands at 2 k-points): 1.7 min on 16 vCPUs (AMD EPYC).", "Our DFT code, r²SCAN DFPT Γ-point phonons, permittivity and Born charges with their ground state (12 atoms, 48 k-points, further k-points of its own for the field's response): 43 s on 16 vCPUs (AMD EPYC).", "pydefect, finite-size charge corrections, 11 runs: 2 to 4 s each on 4 vCPUs, summing to 32 s.", "Its runs, timed or not, include those on the perfect crystal, and the semilocal search for the defect's structures."]}}